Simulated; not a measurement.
{"formula": "Sn5PTe4", "space_group": "Imm2", "property": "orbital make-up of the electronic states", "method": {"name": "r²SCAN+rVV10, with Löwdin's projections of the states", "program": "our DFT code", "known_error": "In our tests on 61 crystals, our DFT code and VASP agreed within 0.05 eV on a centre and 1 point on a share nine times in ten, but another choice of orbitals often changes a share by 10 to 60% of itself, and typically moves a centre by 0.1 eV, or by 0.3 for an early metal's d and 0.7 for a metal's p."}, "notes": ["Our DFT code projects the states on free atoms' orbitals, made orthogonal by Löwdin's method, and our own script averages over energy, so counts and shares are approximate.", "A shell's centre is the mean energy of the middle 80% of its filled states, over all its element's atoms, and its marks are the means around their 10% and 90% points. Its count includes its share of the bonds, so a formally empty shell has one too.", "Energies are from the Fermi level, and states are counted down to −17 eV. A shell may have gaps between its marks, so its centre is a mean and needn't be a level. Weight in a distant band can pull a mark far out, and the centre too.", "Densities of states are of both spins, and are converged to about 5%, except beside narrow peaks and in dips. Those at the Fermi level are averaged over about 0.1 eV, so beside a steep edge they take in its tail.", "The rest of the states lies in shells that aren't named, such as most elements' outer s, or in no orbital, as between the atoms.", "These states are calculated without spin–orbit coupling, which would split Sn 5p and Te 5p."], "structure": {"cell": {"a": 4.296, "b": 31.013, "c": 4.489}, "sites": [["Sn", "2a", 0, 0, 0], ["Sn", "4d", 0, 0.2017, 0.0894], ["Sn", "4d", 0, 0.413, 0.0739], ["P", "2b", 0, 0.5, 0.1174], ["Te", "4d", 0, 0.0992, 0.1032], ["Te", "4d", 0, 0.3019, 0.1003]], "relaxed_in": "r²SCAN+rVV10", "starting_structure": "a calculated one from the Alexandria database"}, "values": {"filled_shells": {"Sn 5s": {"electrons_per_atom": 1.8, "centre_eV": -6.21, "lower_mark_eV": -9.8, "upper_mark_eV": -0.9}, "Sn 5p": {"electrons_per_atom": 2.0, "centre_eV": null, "lower_mark_eV": null, "upper_mark_eV": -0.9}, "P 3p": {"electrons_per_atom": 3.7, "centre_eV": -2.82, "lower_mark_eV": -7.0, "upper_mark_eV": -0.7}, "Te 5s": {"electrons_per_atom": 1.8, "centre_eV": -11.41, "lower_mark_eV": -12.4, "upper_mark_eV": -7.0}, "Te 5p": {"electrons_per_atom": 4.3, "centre_eV": -2.98, "lower_mark_eV": -6.5, "upper_mark_eV": -0.8}}, "states_at_the_fermi_level_per_eV_per_atom": 0.37, "mean_states_per_eV_per_atom_in_ranges_from_the_fermi_level": {"−1.5 to 0 eV": 0.47, "−0.3 to 0 eV": 0.46, "0 to 0.3 eV": 0.27, "0 to 1.5 eV": 0.22}, "shares_at_the_fermi_level_percent": {"Te 5p": 36, "Sn 5p": 24, "Sn 5s": 23, "P 3p": 12, "Te 5s": 2, "the rest": 3}, "states_at_the_fermi_level_per_eV_per_atom_of_its_element": {"Sn 5s": 0.17, "Sn 5p": 0.17, "P 3p": 0.45, "Te 5s": 0.019, "Te 5p": 0.33}}, "ground_state": {"method": "r²SCAN+rVV10", "program": "our DFT code", "energy_above_hull_meV_per_atom": 59, "magnetic_order": "none"}, "notes_on_the_results": {"notes": ["Part of Sn 5p lies far down, among the s bands, which pull its lower mark down to −10.9 eV, and can pull its centre too, which comes out at −3.80 eV, so neither is given as a value.", "Within 1.5 eV of the Fermi level the density of states, per eV and atom and averaged over about 0.1 eV, is highest (0.67) at the upper end of that range. Within 1.5 eV of the Fermi level it is lowest (0.011) at +0.65 eV."]}, "run_times": {"this_property": ["Our DFT code, r²SCAN+rVV10 single point with density of states (10 atoms, 8×8×8 k-mesh, 16×16×16 k-mesh for the density of states): 2.5 min on 16 vCPUs (AMD EPYC)."]}}